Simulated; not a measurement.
{"formula": "Cs2BaMnBr6", "space_group": "Fm-3m", "property": "effective masses", "method": {"name": "r²SCAN+U+rVV10 without spin–orbit coupling or phonons, as the bare bands' conductivity masses, averaged over each edge's carriers at 300 K", "program": "The DFT code and BoltzTraP2 26.3.1"}, "notes": ["The distance to the next band is the least at one k-point, among the states within 0.1 eV of the edge.", "The masses are averaged over magnetic domains.", "Spin–orbit coupling splits a degenerate valence top, and in our tests on nine cubic crystals made the holes' density-of-states mass 1.8 times lighter.", "The moments are held in their order, which a real crystal may have lost at 300 K. Another order, even of nearly the same energy, can halve or double a heavy mass.", "These masses can depend strongly on the U, and with the same U two codes differed by a quarter in one of our tests. Real carriers in such a crystal may hop as small polarons, which are left out.", "The remaining notes are on the crystal's structure and ground state.", "In our tests on five chlorides and bromides, the gap in r²SCAN with a U was up to 1.5 eV too narrow.", "r²SCAN+U+rVV10 can choose the wrong magnetic order, or give one to a crystal that really has none."], "caution": "Some of these results are doubtful; see the notes after them.", "values": {"electron_mass_mₑ": 3.1, "electron_density_of_states_mass_mₑ": 5.6, "effective_density_of_conduction_states_at_300_K_per_cm3": 3.3e+20, "distance_to_the_next_conduction_band_of_its_spin_eV": 0.0, "hole_mass_mₑ": 18, "hole_density_of_states_mass_mₑ": 15, "effective_density_of_valence_states_at_300_K_per_cm3": 1.4e+21, "distance_to_the_next_valence_band_of_its_spin_eV": 0.0}, "structure": {"cell": {"a": 11.52}, "sites": [["Cs", "8c", 0.25, 0.25, 0.25], ["Ba", "4a", 0, 0, 0], ["Mn", "4b", 0.5, 0.5, 0.5], ["Br", "24e", 0.2686, 0, 0]], "relaxed_in": "r²SCAN+U+rVV10 (U = 1.7 eV on Mn)", "starting_structure": "a calculated one from the Alexandria database"}, "ground_state": {"method": "r²SCAN+U+rVV10", "program": "dft", "energy_above_hull_meV_per_atom": 68, "magnetic_order": "antiferromagnetic"}, "notes_on_the_results": {"notes": ["Two bands of one spin meet at the valence top, to within 5 meV.", "The magnetic cell is twice as large as the crystal's primitive cell. That folds the bands, so the next band can be the same one, brought from another wavevector.", "The remaining notes are on the crystal's structure and ground state.", "The spins lie 8.1 Å or more apart and hardly couple, so they would be paramagnetic at all but the lowest temperatures."], "on_the_method": {"known_error": "We have no test on magnets or on bands as narrow as its electrons' and holes', whose masses depend strongly on the functional and the U, and whose real carriers often hop as small polarons."}}, "run_times": {"this_property": ["r²SCAN+U+rVV10 single point with band energies, 5 runs (20 atoms, 64 k-points, spin-polarised): from 36 s (bands at 16 k-points) to 4.2 min (bands at 320 k-points) on 16 vCPUs (Intel Xeon), summing to 14 min.", "BoltzTraP2, band interpolation and Boltzmann transport (20 atoms, 24 bands, 305 irreducible k-points): 5 s on 4 vCPUs (Intel Xeon).", "Together these used 3.8 vCPU-hours."]}}